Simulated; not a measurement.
{"formula": "Ti3TlC", "space_group": "Pm-3m", "property": "magnetic moments under pressure", "method": {"name": "r²SCAN, from cells of slightly less and more volume with the shape and atoms relaxed, at 0 K", "program": "dft", "known_error": "In our tests of r²SCAN on three strongly magnetic metals, the net moment's fall with pressure was within 12% of the measured one in two of them, but three times too small in YFe₂, and in 29 crystals whose d ln m/d ln V was 1 or more, another meta-GGA found no magnetic order in half, and typically differed by a factor of two in the rest."}, "notes": ["The values leave out spin–orbit coupling."], "caution": "The crystal's structure or ground state is in some doubt; see the notes after the results.", "values": {"log_moment_slope_with_log_volume": 3.31, "hydrostatic_bulk_modulus_GPa": 154}, "structure": {"cell": {"a": 4.242}, "sites": [["Ti", "3c", 0, 0.5, 0.5], ["Tl", "1a", 0, 0, 0], ["C", "1b", 0.5, 0.5, 0.5]], "relaxed_in": "r²SCAN", "starting_structure": "a calculated one from the Materials Project"}, "ground_state": {"method": "r²SCAN", "program": "dft", "energy_above_hull_meV_per_atom": 15, "magnetic_order": "antiferromagnetic"}, "notes_on_the_results": {"notes": ["With 2% less and more volume (steps of 0.02 in ln V), and the shape and atoms relaxed, in the same magnetic order, the pressure changes by +3.22 and −2.95 GPa, which is a bulk modulus of 154 GPa.", "The integral of the spin density's size, which is 0.20 μB per atom, changes by −6.48% when squeezed and by +6.77% when stretched, so d ln m/d ln V is 3.31.", "The remaining notes are on the crystal's structure and ground state.", "DFT often gives a metal weak moments that the real one lacks, so this one's may not be real."]}, "run_times": {"this_property": ["r²SCAN relaxation in a fixed cell, 5 runs (10 atoms, 576 k-points, spin-polarised, 1 step): 14 to 18 s each on 16 vCPUs (AMD EPYC), summing to 76 s."]}}